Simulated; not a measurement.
{"material": "an amorphous solid of 67.5% SiO₂, 32.5% Na₂O by moles", "nominal_atomic_percent": {"Na": 21.67, "O": 55.83, "Si": 22.5}, "how_its_cells_were_made": "The learned potential PET-MAD-S 1.6 cooled 6 melts of about 102 atoms (starting temperature 3400 to 4200 K) at 75 to 93 K/ps, with its pressure corrected to DFT's, to 45% of their starting temperature, and then to 300 K in a few ps. VASP, in r²SCAN+rVV10 without spin, then relaxed each glass's atoms and volume at 0 K. Springs kept the hot anions from pairing. So fast a quench leaves more disorder than a real glass has, and the composition may really crystallise or unmix.", "cell": "Number 3 of 6. One cell's values scatter about the glass's.", "atoms_in_the_cell": {"Na": 22, "O": 57, "Si": 23}, "structure": {"method": "A learned potential's quench, last relaxed in r²SCAN+rVV10 by our DFT code.", "cubic_cell_side_angstrom": 11.506, "positions_angstrom": {"Na": [[2.78, 2.24, 6.73], [9.95, 3.92, 3.32], [5.24, 11.0, 7.32], [9.11, 2.86, 7.08], [6.21, 0.37, 1.8], [1.86, 7.88, 5.73], [9.55, 8.95, 3.35], [0.14, 6.47, 3.29], [6.21, 4.89, 7.99], [1.57, 8.81, 8.96], [4.08, 0.17, 10.81], [9.52, 7.64, 0.39], [7.17, 3.19, 1.83], [1.1, 2.25, 3.53], [6.54, 2.01, 9.58], [4.32, 7.8, 7.68], [1.16, 5.58, 10.1], [11.48, 9.78, 10.87], [10.91, 9.0, 6.62], [7.22, 7.96, 5.99], [11.33, 0.61, 5.76], [5.46, 9.13, 4.09]], "O": [[5.49, 1.41, 5.47], [3.46, 3.74, 10.93], [9.37, 10.75, 6.64], [3.14, 9.6, 7.42], [10.12, 5.18, 9.78], [9.81, 9.67, 1.14], [8.78, 11.01, 4.17], [11.24, 7.48, 10.16], [5.63, 4.61, 0.76], [9.6, 0.95, 8.64], [5.77, 3.15, 3.73], [2.28, 6.72, 8.35], [3.35, 0.11, 5.76], [1.95, 10.84, 10.2], [4.05, 5.41, 6.85], [7.41, 3.62, 5.61], [2.43, 4.07, 8.53], [7.87, 5.12, 3.45], [6.83, 10.17, 5.86], [3.76, 4.78, 4.3], [3.38, 2.11, 4.15], [4.76, 11.31, 3.42], [10.55, 4.64, 6.16], [3.94, 7.41, 5.06], [5.33, 2.02, 0.42], [0.79, 2.64, 5.9], [0.5, 4.42, 3.94], [10.82, 7.23, 5.24], [8.22, 10.22, 8.93], [6.33, 6.2, 10.31], [6.51, 7.3, 7.97], [1.11, 10.1, 5.69], [7.63, 10.83, 11.43], [10.89, 10.05, 8.65], [1.62, 0.31, 7.64], [7.28, 6.59, 1.27], [8.03, 3.73, 8.86], [8.46, 6.02, 5.9], [3.7, 3.5, 2.01], [4.95, 3.22, 8.71], [0.44, 1.54, 9.69], [10.42, 1.61, 3.64], [10.15, 0.2, 11.08], [8.61, 7.33, 9.76], [5.86, 11.32, 9.51], [1.55, 5.22, 6.28], [6.01, 5.82, 5.28], [8.1, 4.51, 11.43], [8.76, 0.58, 1.76], [7.73, 1.85, 3.54], [9.79, 2.75, 10.62], [7.53, 7.81, 3.63], [6.48, 8.8, 10.22], [9.67, 6.7, 2.37], [2.97, 1.64, 9.39], [7.86, 1.23, 5.92], [10.2, 6.85, 7.7]], "Si": [[10.07, 6.2, 6.2], [6.82, 2.22, 4.9], [0.53, 4.15, 5.52], [10.39, 1.38, 10.01], [1.7, 0.58, 9.26], [8.96, 4.06, 10.08], [6.99, 7.45, 9.45], [9.57, 10.82, 8.28], [6.82, 5.51, 0.17], [7.42, 5.13, 5.02], [4.38, 5.92, 5.3], [6.99, 10.34, 9.99], [9.06, 0.89, 3.33], [4.54, 3.38, 0.61], [4.27, 0.74, 4.58], [2.28, 10.66, 6.61], [3.54, 3.18, 9.38], [4.19, 3.42, 3.55], [9.11, 10.98, 0.62], [8.07, 11.12, 5.69], [10.09, 6.78, 9.32], [8.11, 6.66, 2.72], [2.55, 5.4, 7.54]]}}, "density": {"method": "The volume that VASP's r²SCAN+rVV10 gave after the learned potential's quench.", "known_error": "It was 4% from the measured density (root mean square) in 45 oxide glasses and dense films.", "g_per_cm3": 2.25}, "thermal_conductivity": {"method": "Calculated by the harmonic theory of Allen and Feldman, in r²SCAN+rVV10 without spin, by our plane-wave PAW DFT code. That relaxed the cell's atoms again at its volume, to 0.003 eV/Å, and found its force constants by perturbation theory, at 500 eV and Γ. They were interpolated to 4×4×4 wavevectors, with the long-ranged forces of the Born charges. A mode's diffusivity sums its couplings to the others by the heat flux, and we gave that sum's delta function a Gaussian's standard deviation of 1.1 meV, which is four spacings of the lower half of the modes. The modes have Bose–Einstein statistics, and the structure is frozen at every temperature. Anharmonicity, the long free paths of sound waves, any electrons' heat and a film's interfaces are left out.", "known_error": "It usually reads low, and it failed its check on films. For about 55 bulk oxide glasses at room temperature, it gave a median 0.8 of the measured value, and 0.65 to 1.1 for eight in ten. About a quarter of those were measured as diffusivities, which we multiplied by our own heat capacities. For 19 oxide and nitride films the median was 0.8 too, but that range was 0.5 to 1.6, and it predicted the changes between one laboratory's films no better than assuming none. In–Zn and In–Ga–Zn oxides read 0.45 to 0.75, and no oxide of Hf or Zr could be checked. Other temperatures are nearly unchecked, and the cold values can be much lower still, as Si₃N₄'s was at 100 K.", "cautions": ["Some of these results are doubtful; see the notes after them."], "at_300_k_w_per_m_k": 0.706, "along_x_y_and_z_at_300_k_w_per_m_k": [0.652, 0.706, 0.759], "by_temperature_w_per_m_k": {"100 K": 0.397, "150 K": 0.524, "200 K": 0.606, "250 K": 0.664, "300 K": 0.706, "400 K": 0.763, "500 K": 0.799, "600 K": 0.823}, "notes_on_the_results": {"cautions": ["In this cell, some interpolated modes away from Γ are imaginary, and are left out."]}}, "dielectric_response": {"method": "Perturbation theory in r²SCAN+rVV10 by our DFT code, on a shifted 2×2×2 mesh, with the ions' part from the harmonic modes at Γ. One soft mode can dominate that part in a cell.", "known_error": "These weren't themselves checked against measurements. In 356 oxide cells both constants were a median 2% above those of a method in VASP, whose static constant erred by about 25% against measured oxides. That one was 1.6 to 1.8 times too high for five of nine films with much La or Zr, and only 0.4 to 0.6 of the four highest measured constants, those of Nb₂O₅, SrTa₂O₆, LaLuO₃ and a bismuth borate.", "electronic_dielectric_constant": 2.13, "static_dielectric_constant": 6.57, "mean_born_charges_e": {"Na": 1.03, "O": -1.58, "Si": 2.93}}, "run_times": ["r²SCAN+rVV10 relaxation, perturbation theory with a field and Allen–Feldman sums in our DFT code (102 atoms): 627 s on 16 vCPUs (AMD EPYC)."]}